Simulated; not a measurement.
{"film": "amorphous In–Ga oxide (In:Ga = 1:2)", "defect": "none", "method": "Plane-wave PAW DFT in VASP 6.6.1, with the potentials In_d, Ga_d_GW, Zn, O and H, at 450 eV, in a periodic amorphous cell of about 72 metal atoms, made self-consistent at the one k-point (¼, ¼, ¼). Each run begins with a rough one in PBEsol, which in a charged cell gives a BRMIX warning, as it starts from neutral atoms. Every run is a single point at a structure that r²SCAN relaxed in our DFT code, in a cell that a learned potential had quenched. r²SCAN and LAK are meta-GGAs, and HSE06 is a screened hybrid. A quadrupole coupling, as NMR sees it, is C_Q = eQV_zz/h, where V_zz is the largest principal value in size of the electric field gradient at the nucleus, with the atoms at rest and no spin. η is that tensor's asymmetry, from 0 to 1, and near 1 the sign of C_Q means little. Q is 2.85783 for ²H, −25.58 for ¹⁷O, 772 for ¹¹⁵In, 107 for ⁷¹Ga and 122 for ⁶⁷Zn, in mb (Pyykkö, Mol. Phys. 116, 1328, 2018), the last good to 8%. The cores are frozen, so their polarisation is left out. Semicore r²SCAN frees the s and p shells under the metals' d shells, with their _sv_GW potentials at 520 eV. In, Ga and Zn count as bonded to O within 2.65, 2.35 and 2.5 Å, and to H within 2.45, 2.2 and 2.25, and H to O within 1.3.", "film's_making": "The film is modelled by 8 cubic, periodic and stoichiometric cells of 180 atoms, with no surface and no hydrogen of their own. A learned potential cooled each from a melt, at 10 K/ps from 1,900 to 700 K, at no pressure. r²SCAN relaxed the cells to zero pressure, though a cube keeps a shear stress of about 1 GPa, and aged them: it put a vacancy (neutral, and +2) or a proton at each O, or a hydride beside each metal atom, relaxed, undid that and relaxed again, and kept any form that was over 0.04 eV lower with no O–O or metal–metal bond. A wider search can still find lower ones. A sputtered or ALD film isn't made so, and its structure may differ.", "known_errors": "Against PySCF's r²SCAN with all electrons in 11 small molecules, the gradients at In, Ga and Zn were on average 10 to 12% too small with the usual potentials, and 2 to 4% with semicore ones, which free the next s and p shells. With either they were about 4% too small at O, and 3% too large at H. In four cells of amorphous InGaZnO₄, semicore potentials raised In's by 10%, Ga's by 9% and Zn's by 4%. No value here is corrected for that. In five defects' cells with the usual potentials, a cutoff of 600 eV or four k-points moved an element's in r²SCAN by under 1% on average. No larger cell was tried, and no second code has repeated a film.", "lab_check": "Against seven measured couplings of Zn, Ga and O in crystalline oxides and hydroxides, r²SCAN's median miss was 20%, which misses our bar of 15%, LAK's 20% and HSE06's 18%. r²SCAN's were 20 to 26% too small at three Ga, 43% at the one Zn, and up to 17% too large at three O. With semicore potentials, which we tried afterwards, its median miss was 18%. We found none at In or H, or in a film.", "series": "Quadrupole couplings: perfect cells of amorphous In–Ga oxide (In:Ga = 1:2)", "cell": {"name": "cell 5", "atoms": "In24 Ga48 O108", "side_Å": 13.04, "film's_density_g/cm³": 5.82}, "¹¹⁵In": {"columns": "the atom (and its neighbours), its shortest and longest bonds in Å, C_Q in MHz in r²SCAN, LAK, HSE06 and semicore r²SCAN, and η in r²SCAN", "rows": ["0 (5 O) 2.09 2.32 198 196 209 219 0.92", "1 (5 O) 2.06 2.29 -255 -253 -268 -261 0.37", "2 (5 O) 2.06 2.46 -89 -88 -92 -91 0.51", "3 (5 O) 2.08 2.24 -143 -141 -149 -148 0.65", "4 (5 O) 2.09 2.18 178 175 187 198 0.75", "5 (5 O) 2.06 2.34 -159 -158 -166 -162 0.35", "6 (5 O) 2.09 2.24 327 321 343 357 0.20", "7 (6 O) 2.08 2.45 -261 -258 -276 -293 0.26", "8 (6 O) 2.10 2.47 -228 -226 -241 -252 0.17", "9 (6 O) 2.11 2.29 205 202 213 224 0.50", "10 (5 O) 2.09 2.21 336 332 354 357 0.43", "11 (5 O) 2.06 2.22 -134 -132 -142 -147 0.94", "12 (5 O) 2.01 2.56 390 385 406 428 0.41", "13 (6 O) 2.14 2.23 -142 -141 -152 -143 0.13", "14 (5 O) 2.06 2.19 -170 -168 -179 -184 0.73", "15 (6 O) 2.11 2.29 -133 -131 -139 -132 0.47", "16 (5 O) 2.10 2.22 193 189 203 205 0.33", "17 (6 O) 2.11 2.47 282 278 295 318 0.27", "18 (6 O) 2.02 2.39 -314 -312 -330 333 0.95", "19 (5 O) 2.10 2.17 185 183 193 214 0.62", "20 (5 O) 2.05 2.32 -287 -285 -302 -302 0.76", "21 (5 O) 2.07 2.15 275 272 288 302 0.37", "22 (6 O) 2.06 2.28 -186 -184 -196 -203 0.83", "23 (6 O) 2.02 2.51 -281 -280 -295 -299 0.83"], "mean_size_of_C_Q_MHz": {"all": {"r²SCAN": 223, "LAK": 220, "HSE06": 234, "semicore r²SCAN": 241}, "the 15 with 5 O": {"r²SCAN": 221, "LAK": 219, "HSE06": 232, "semicore r²SCAN": 238}, "the 9 with 6 O": {"r²SCAN": 226, "LAK": 223, "HSE06": 238, "semicore r²SCAN": 244}}}, "⁷¹Ga": {"columns": "the atom (and its neighbours), its shortest and longest bonds in Å, C_Q in MHz in r²SCAN, LAK, HSE06 and semicore r²SCAN, and η in r²SCAN", "rows": ["24 (5 O) 1.88 2.06 7.8 7.7 7.7 9.1 0.66", "25 (5 O) 1.84 2.00 -15.8 -15.7 -16.3 -16.8 0.88", "26 (4 O) 1.77 1.91 24.5 24.5 25.5 26.2 0.38", "27 (5 O) 1.88 2.02 15.7 15.8 15.9 17.2 0.45", "28 (5 O) 1.87 1.98 -16.7 -16.9 -17.2 -18.2 0.61", "29 (5 O) 1.86 2.14 20.6 21.0 21.4 21.7 0.92", "30 (5 O) 1.87 2.06 -10.9 -11.1 -11.2 -11.7 0.11", "31 (5 O) 1.88 2.16 22.1 22.3 22.8 23.7 0.66", "32 (4 O) 1.85 1.88 -11.9 -12.1 -12.4 -13.2 0.32", "33 (4 O) 1.82 1.89 -15.4 -15.3 -15.9 -17.0 0.45", "34 (5 O) 1.84 2.21 16.8 16.9 17.4 17.9 0.77", "35 (5 O) 1.88 2.03 -14.3 -14.4 -14.9 -15.0 0.34", "36 (4 O) 1.77 1.89 -21.9 -22.0 -22.8 -22.9 0.91", "37 (5 O) 1.89 2.13 -13.8 -14.0 -14.2 -14.5 0.75", "38 (4 O) 1.83 1.94 -20.9 -20.8 -21.7 -23.0 0.88", "39 (5 O) 1.89 1.99 -11.2 -11.3 -11.5 -11.6 0.74", "40 (4 O) 1.79 1.92 21.0 21.3 21.9 23.1 0.52", "41 (5 O) 1.85 2.06 11.1 11.4 11.7 11.9 0.86", "42 (4 O) 1.82 1.88 -8.0 -7.9 -8.3 -8.4 0.97", "43 (4 O) 1.87 1.91 12.2 12.2 12.5 13.1 0.62", "44 (4 O) 1.83 1.90 9.8 9.9 10.3 10.8 0.28", "45 (5 O) 1.87 2.34 -13.2 -13.4 -13.8 -14.2 0.76", "46 (4 O) 1.82 1.86 -15.2 -15.0 -15.6 -16.3 0.82", "47 (5 O) 1.90 2.03 16.0 16.1 16.5 17.1 0.99", "48 (5 O) 1.82 2.00 -7.9 -8.0 -8.2 -8.6 0.53", "49 (4 O) 1.80 1.89 -17.5 -17.6 -18.4 -19.4 0.68", "50 (5 O) 1.88 2.17 24.9 25.2 25.5 27.0 0.30", "51 (4 O) 1.83 1.88 11.1 11.1 11.7 12.0 0.36", "52 (4 O) 1.84 1.88 14.0 14.0 14.5 -15.6 0.99", "53 (5 O) 1.85 2.06 -21.3 -21.4 -22.0 -23.2 0.33", "54 (4 O) 1.83 1.89 18.0 -18.0 -18.7 -19.8 0.99", "55 (4 O) 1.81 1.91 23.4 23.7 24.4 25.8 0.89", "56 (5 O) 1.84 2.22 -19.0 -19.2 -19.7 -20.5 0.48", "57 (5 O) 1.89 2.05 -18.8 -18.9 -19.5 20.7 0.99", "58 (5 O) 1.87 2.09 14.8 15.0 15.3 16.1 0.77", "59 (4 O) 1.85 1.90 16.2 16.1 16.8 17.7 0.87", "60 (4 O) 1.83 1.88 -16.2 -16.1 -16.7 -17.6 0.78", "61 (4 O) 1.82 1.88 -13.6 -13.6 -14.2 -14.6 0.60", "62 (5 O) 1.89 2.12 -21.8 -22.1 -22.7 -23.7 0.46", "63 (5 O) 1.88 2.02 -10.8 -10.8 -11.0 -11.6 0.76", "64 (5 O) 1.86 2.05 -19.8 -20.0 -20.6 -21.6 0.80", "65 (5 O) 1.84 2.05 -14.9 -15.1 -15.6 -16.1 0.18", "66 (5 O) 1.84 2.02 -9.2 -9.4 -9.5 -9.9 0.89", "67 (4 O) 1.85 1.89 12.3 12.4 12.8 13.3 0.88", "68 (5 O) 1.88 1.99 9.4 9.3 9.4 10.2 0.28", "69 (4 O) 1.83 1.87 26.3 26.3 27.0 28.0 0.32", "70 (5 O) 1.84 2.07 -15.3 -15.5 -15.8 -16.4 0.92", "71 (4 O) 1.84 1.87 -18.3 -18.3 -19.0 -20.1 0.46"], "mean_size_of_C_Q_MHz": {"all": {"r²SCAN": 15.9, "LAK": 16.0, "HSE06": 16.4, "semicore r²SCAN": 17.2}, "the 21 with 4 O": {"r²SCAN": 16.6, "LAK": 16.6, "HSE06": 17.2, "semicore r²SCAN": 18.0}, "the 27 with 5 O": {"r²SCAN": 15.3, "LAK": 15.5, "HSE06": 15.8, "semicore r²SCAN": 16.5}}}, "¹⁷O": {"columns": "the atom (and its neighbours), its shortest and longest bonds in Å, C_Q in MHz in r²SCAN, LAK, HSE06 and semicore r²SCAN, and η in r²SCAN", "rows": ["72 (InGa2) 1.84 2.16 6.06 5.75 6.25 6.07 0.28", "73 (In2Ga) 1.83 2.15 4.66 4.32 4.87 4.67 0.43", "74 (InGa2) 1.84 2.12 5.00 4.66 5.22 5.01 0.47", "75 (InGa2) 1.84 2.16 3.86 3.57 4.03 3.87 0.33", "76 (Ga3) 1.81 2.04 5.61 5.33 5.74 5.62 0.63", "77 (InGa2) 1.77 2.10 4.26 3.91 4.47 4.26 0.88", "78 (In2Ga) 1.84 2.18 6.08 5.68 6.28 6.07 0.43", "79 (InGa2) 1.89 2.09 4.53 4.26 4.71 4.54 0.41", "80 (In3Ga) 1.87 2.47 2.39 2.27 2.47 2.39 0.40", "81 (Ga3) 1.87 2.05 4.70 4.43 4.88 4.72 0.08", "82 (In3) 2.10 2.16 5.25 4.84 5.57 5.24 0.22", "83 (In2Ga) 1.89 2.09 5.77 5.46 5.95 5.77 0.44", "84 (InGa2) 1.86 2.20 4.06 3.77 4.27 4.07 0.44", "85 (In3Ga) 1.91 2.21 1.40 1.29 1.45 1.39 0.79", "86 (InGa2) 1.86 2.15 4.88 4.52 5.12 4.89 0.90", "87 (In2Ga2) 1.85 2.21 -2.03 -1.87 -2.17 -2.04 0.63", "88 (InGa2) 1.82 2.10 6.12 5.77 6.34 6.14 0.04", "89 (In3) 2.06 2.15 3.13 2.86 3.32 3.12 0.52", "90 (In2Ga2) 1.86 2.32 2.07 1.90 2.18 2.07 0.30", "91 (InGa3) 1.91 2.16 -1.84 -1.75 -1.90 -1.85 0.52", "92 (In2Ga) 1.88 2.16 4.24 3.97 4.45 4.25 0.68", "93 (Ga3) 1.85 1.93 4.19 3.93 4.36 4.21 0.69", "94 (In3Ga) 1.93 2.56 3.45 3.25 3.60 3.45 0.47", "95 (Ga4) 1.95 2.12 -2.83 -2.71 -2.91 -2.84 0.95", "96 (In2Ga) 1.89 2.13 4.27 3.98 4.52 4.27 0.12", "97 (InGa2) 1.82 2.09 3.72 3.39 3.91 3.75 0.62", "98 (InGa2) 1.86 2.08 3.68 3.49 3.81 3.68 0.72", "99 (In2Ga) 1.79 2.30 5.81 5.48 6.00 5.83 0.74", "100 (Ga3) 1.83 1.93 6.34 5.97 6.51 6.36 0.11", "101 (InGa2) 1.90 2.15 3.08 2.87 3.20 3.09 0.82", "102 (InGa2) 1.83 2.16 4.76 4.42 4.99 4.78 0.63", "103 (InGa2) 1.84 2.09 5.41 5.10 5.61 5.43 0.51", "104 (Ga4) 1.90 2.17 -3.10 -3.05 -3.12 -3.11 0.88", "105 (In2Ga2) 1.87 2.34 -2.74 -2.66 -2.79 -2.74 0.29", "106 (Ga3) 1.82 2.01 4.49 4.20 4.65 4.50 0.52", "107 (Ga3) 1.82 1.92 5.07 4.74 5.22 5.09 0.43", "108 (In2Ga) 1.89 2.19 3.81 3.52 4.02 3.81 0.87", "109 (InGa2) 1.85 2.06 6.75 6.38 6.96 6.76 0.47", "110 (InGa2) 1.87 2.09 4.00 3.74 4.17 4.02 0.66", "111 (InGa2) 1.86 2.19 6.15 5.76 6.38 6.16 0.13", "112 (InGa2) 1.85 2.08 4.94 4.47 5.25 4.95 0.40", "113 (In3Ga) 1.87 2.28 2.66 2.48 2.79 2.66 0.76", "114 (Ga3) 1.83 1.92 4.93 4.67 5.09 4.95 0.78", "115 (InGa2) 1.83 2.09 5.33 4.89 5.57 5.35 0.51", "116 (InGa2) 1.84 2.13 5.42 5.01 5.69 5.45 0.13", "117 (Ga3) 1.89 1.94 3.29 3.11 3.42 3.30 0.26", "118 (Ga2) 1.80 1.99 5.67 5.38 5.82 5.69 0.59", "119 (Ga3) 1.86 1.92 6.51 6.23 6.64 6.53 0.24", "120 (InGa2) 1.87 2.18 4.91 4.63 5.11 4.91 0.34", "121 (In2Ga) 1.79 2.11 3.69 3.40 3.85 3.68 0.36", "122 (In2Ga2) 1.92 2.34 4.60 4.38 4.77 4.60 0.09", "123 (InGa2) 1.88 2.11 4.43 4.22 4.59 4.44 0.27", "124 (Ga3) 1.84 2.10 5.24 4.98 5.32 5.25 0.58", "125 (In2Ga2) 1.87 2.51 4.55 4.38 4.66 4.55 0.43", "126 (In2Ga) 1.90 2.10 2.18 2.06 2.27 2.18 0.87", "127 (InGa2) 1.83 2.09 -4.85 -4.56 -5.05 -4.87 0.96", "128 (Ga3) 1.86 2.03 5.75 5.36 5.95 5.76 0.47", "129 (InGa2) 1.84 2.21 6.14 5.77 6.35 6.15 0.36", "130 (InGa2) 1.87 2.15 5.52 5.30 5.66 5.52 0.44", "131 (InGa2) 1.85 2.13 -5.10 -4.83 -5.25 -5.12 0.89", "132 (InGa2) 1.85 2.11 5.50 5.11 5.73 5.50 0.19", "133 (Ga3) 1.83 1.88 5.35 5.01 5.55 5.37 0.29", "134 (InGa2) 1.87 2.05 4.05 3.72 4.27 4.04 0.61", "135 (InGa3) 1.85 2.46 -4.19 -4.02 -4.33 -4.19 0.91", "136 (In2Ga) 1.95 2.23 3.81 3.65 3.95 3.82 0.62", "137 (In3Ga) 2.12 2.20 2.25 2.15 2.35 2.25 0.87", "138 (InGa2) 1.86 2.29 6.50 6.19 6.68 6.53 0.30", "139 (InGa3) 1.86 2.45 -2.58 -2.40 -2.69 -2.59 0.90", "140 (In2Ga) 1.91 2.16 5.89 5.55 6.16 5.90 0.45", "141 (In2Ga2) 1.92 2.27 1.17 1.10 1.27 1.17 0.97", "142 (Ga3) 1.84 1.92 -3.54 -3.34 -3.67 -3.56 0.68", "143 (Ga3) 1.87 1.91 5.81 5.52 5.95 5.83 0.04", "144 (Ga4) 1.97 2.06 2.21 2.11 2.28 2.21 0.74", "145 (Ga3) 1.84 1.91 6.19 5.78 6.40 6.22 0.27", "146 (InGa2) 1.84 2.11 4.35 4.06 4.57 4.36 0.37", "147 (In3Ga) 2.11 2.19 2.55 2.42 2.68 2.54 0.38", "148 (In3Ga) 2.02 2.32 2.05 1.90 -2.21 2.05 0.97", "149 (InGa2) 1.85 2.15 5.57 5.17 5.79 5.59 0.76", "150 (Ga3) 1.88 1.92 7.14 6.88 7.25 7.17 0.11", "151 (In2Ga) 1.83 2.26 5.37 4.95 5.68 5.38 0.23", "152 (InGa2) 1.77 2.08 4.34 4.00 4.54 4.35 0.42", "153 (In2Ga2) 2.06 2.23 2.44 2.35 2.54 2.44 0.42", "154 (In4) 2.10 2.29 -3.09 -2.90 -3.21 -3.09 0.35", "155 (Ga3) 1.86 2.00 4.13 3.91 4.23 4.15 0.64", "156 (In2Ga) 1.89 2.10 4.99 4.61 5.24 4.98 0.54", "157 (In2Ga) 1.82 2.17 5.45 5.09 5.67 5.46 0.57", "158 (In2Ga) 1.85 2.16 6.05 5.62 6.31 6.05 0.09", "159 (Ga3) 1.88 1.96 4.57 4.30 4.77 4.58 0.46", "160 (In2Ga2) 1.90 2.29 3.17 3.07 3.22 3.18 0.98", "161 (InGa2) 1.87 2.13 5.19 4.82 5.42 5.19 0.38", "162 (Ga3) 1.92 2.09 -3.37 -3.17 -3.51 -3.39 0.59", "163 (In2Ga2) 1.86 2.47 3.58 3.30 3.77 3.59 0.54", "164 (In2Ga2) 1.89 2.39 -2.24 -2.14 -2.28 -2.24 0.41", "165 (In2Ga) 1.84 2.17 5.06 4.74 5.23 5.06 0.53", "166 (Ga3) 1.84 1.90 6.81 6.44 6.97 6.83 0.41", "167 (InGa2) 1.85 2.11 5.85 5.48 6.09 5.86 0.46", "168 (InGa2) 1.91 2.15 3.38 3.24 3.49 3.40 0.84", "169 (InGa2) 1.89 2.11 4.52 4.15 4.80 4.54 0.89", "170 (InGa2) 1.85 2.16 5.53 5.16 5.75 5.55 0.78", "171 (Ga3) 1.85 2.02 5.17 4.83 5.33 5.18 0.46", "172 (Ga3) 1.90 1.93 3.82 3.62 3.97 3.84 0.76", "173 (In2Ga2) 1.93 2.24 1.35 1.32 1.33 1.35 0.27", "174 (InGa2) 1.83 2.12 4.33 4.09 4.49 4.34 0.44", "175 (InGa2) 1.83 2.20 3.55 3.40 3.60 3.55 0.32", "176 (In2Ga) 1.89 2.02 6.04 5.56 6.33 6.05 0.15", "177 (InGa2) 1.89 2.11 3.57 3.34 3.72 3.58 0.29", "178 (Ga3) 1.84 2.00 5.13 4.78 5.34 5.14 0.27", "179 (Ga3) 1.83 1.91 4.81 4.47 4.98 4.82 0.69"], "mean_size_of_C_Q_MHz": {"all": {"r²SCAN": 4.4, "LAK": 4.13, "HSE06": 4.57, "semicore r²SCAN": 4.41}, "the 82 with 3 metals": {"r²SCAN": 4.91, "LAK": 4.6, "HSE06": 5.1, "semicore r²SCAN": 4.92}, "the 25 with 4 metals": {"r²SCAN": 2.66, "LAK": 2.53, "HSE06": 2.76, "semicore r²SCAN": 2.66}}}, "run_times": ["r²SCAN ground state, with core levels and field gradients, in VASP (180 atoms): 662 s on 16 vCPUs (Intel Xeon).", "LAK ground state, with core levels and field gradients, in VASP (180 atoms): 1,024 s on 16 vCPUs (AMD EPYC).", "HSE06 ground state, with core levels and field gradients, in VASP (180 atoms): 3,155 s on 16 vCPUs (Intel Xeon).", "semicore r²SCAN ground state, with core levels and field gradients, in VASP (180 atoms): 3,223 s on 16 vCPUs (AMD EPYC)."]}